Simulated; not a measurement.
{"material": "amorphous SiO₂/largely crystalline HfO₂ with an oxide layer of 75% Sc and 25% Be", "family": "dipole layers between amorphous silica and largely crystalline hafnia", "design": {"dopant": "Be", "codopant": "Sc", "share": 75}, "added_cations_1e14_per_cm2": {"Be": 1.81, "Sc": 5.44}, "method": "Learned potentials made this structure. NEP89 quenched the two films, and PET-MAD relaxed them, and then, with every mass set to 25 u, melted the middle of the stack at 5000 K, held it at 3200 K for 4.5 ps, cooled it to 1400 K in 9 ps and then to 100 K, and relaxed it. r²SCAN at 500 eV (PAW, Γ point, dipole correction) then relaxed it for up to 12 steps, towards 0.12 eV/Å. Atoms tagged 0 stayed where the potentials put them, and those tagged 2 moved as one body. The undoped stacks' and crystalline oxides' values were calculated beforehand in the DFT code, with the same PAW files. A threshold shift is the vacuum step of a blank, which is the same stack with a layer of HfO₂, less this stack's.", "check_against_measurements": "This method missed its check: for six elements, differences between mean shifts were 0.32 V off, where 0.25 was allowed and predicting no change gives 0.44. That supports a large change's direction, and not its size. The other quantities are unchecked. No measured shift was compared for Be. Measured with Sc alone, in other stacks: −0.05 V for a whole film of its oxide, with fixed charge taken out (Adachi et al., ECS Transactions 11(4), 157, 2007).", "limits": "There is no silicon channel, gate metal or fixed charge, and the layer was put at the interface by hand. The potentials have no explicit long-range electrostatics. PET-MAD's energies favour large dipoles more than r²SCAN's do, so it probably exaggerates differences between layers. The slab's free faces can set its gap. The melt's height is fixed by an assumed volume for each oxide, which the added thickness mostly repeats.", "note": "This is one small glass. Its step scatters from glass to glass by 0.6 to 1.2 V, depending on the layer, so only the mean of many is a prediction. A state's shares are as the DFT code divides it among the atoms, and another division would give other shares.", "zero_of_the_shifts": "The blank only adds HfO₂ to HfO₂, which should shift nothing, yet its vacuum step lies 0.26 ± 0.05 V from that of the stack with no layer, for an unknown cause. So the zero of these shifts is unsure by about that much, and those from the blank were mostly more negative than the measured ones. This layer's mean shift is negative from the blank and positive from the stack with no layer, so the calculation doesn't show which way it moves a threshold.", "threshold_shift_of_all_cells_V": {"mean": -0.103, "standard_error": 0.061, "cells": 128, "mean_from_the_stack_with_no_layer": 0.162}, "r2SCAN": {"vacuum_step_hafnia_less_silica_eV": -1.683, "slab_gap_eV": 4.453, "highest_filled_state_shares": {"O": 0.95, "Si": 0.01, "Hf": 0.02, "Sc": 0.01, "Be": 0.01}, "lowest_empty_state_shares": {"O": 0.36, "Si": 0.0, "Hf": 0.46, "Sc": 0.18, "Be": 0.0}, "threshold_shift_V": -0.142, "largest_force_left_eV_per_angstrom": 0.059, "dopants": {"Be": {"effective_coordination_number": 3.43, "oxygen_bond_angstrom": 1.596, "share_of_its_oxygens_on_Si": 0.29, "share_of_its_oxygens_on_Hf": 0.71}, "Sc": {"effective_coordination_number": 5.0, "oxygen_bond_angstrom": 2.086, "share_of_its_oxygens_on_Si": 0.27, "share_of_its_oxygens_on_Hf": 0.85}}, "Si_O_Si_bridges": 43, "oxygens_on_one_Si": 10, "O_O_bonds": 0}, "structure_from_the_learned_potentials": {"cell_angstrom": [10.5, 10.5, 28.0], "elements": "O Si O O O O O O Si Si O O O Si O O O Si O O Si O O O Si Si O Si Si Si Si O O O O O O Si Si O Si O Si O O O O O Si Si O O O Si O O O Si O O Si O Si O O Si Si O O O O O Hf O O O Hf O O O O O O O O O Hf O Hf O O O O O O O Hf O O O O O Hf O Hf O O O Hf O Hf Hf Hf O O O Hf O Hf Hf O O O Hf Hf O Hf O Hf O O Hf O O O Hf O Hf Hf Hf O Hf O O Sc O O O O Sc O O Be Sc O Be Sc O O Sc Sc O O", "tags": "1100001100011111010100011011000110001000100101011100010010010101011010002121112222112222121221221112211112122222121211112112212221221111121221111111111111111111111", "positions_angstrom": [[0.502, 4.811, 11.532], [0.828, 1.154, 9.301], [7.84, 9.416, 5.642], [8.157, 5.403, 7.432], [1.144, 0.239, 5.889], [3.814, 4.537, 5.63], [6.423, 9.144, 10.842], [6.715, 0.904, 9.69], [5.002, 1.686, 6.165], [2.759, 5.348, 6.592], [5.724, 2.92, 5.419], [1.795, 2.063, 15.692], [4.294, 10.196, 9.821], [3.046, 10.332, 10.883], [3.994, 0.152, 14.399], [3.06, 1.088, 11.901], [7.448, 3.324, 8.94], [9.398, 5.071, 11.464], [1.737, 1.59, 8.011], [2.943, 9.012, 11.815], [8.158, 5.497, 5.804], [0.932, 2.723, 5.691], [3.029, 6.828, 6.011], [5.253, 4.091, 12.274], [6.839, 9.207, 12.453], [9.995, 9.21, 8.695], [9.671, 8.569, 10.108], [1.452, 3.496, 11.474], [6.322, 9.556, 6.208], [4.019, 7.942, 6.626], [8.679, 4.283, 8.482], [5.014, 5.486, 10.042], [6.294, 8.099, 13.493], [1.177, 5.092, 6.491], [6.14, 9.698, 7.826], [0.122, 8.522, 5.646], [1.564, 3.087, 13.087], [4.744, 5.787, 8.488], [5.435, 4.437, 5.873], [9.903, 0.354, 8.744], [4.51, 4.132, 10.849], [5.652, 0.36, 5.548], [0.051, 3.935, 6.269], [2.913, 3.986, 10.973], [9.838, 3.474, 7.664], [5.059, 2.889, 10.005], [8.956, 8.503, 7.682], [0.764, 2.4, 10.4], [9.585, 8.057, 11.612], [6.208, 2.305, 9.054], [4.578, 7.365, 8.063], [5.369, 8.294, 5.794], [9.338, 4.465, 5.315], [2.105, 7.999, 12.758], [8.583, 6.984, 5.404], [2.973, 9.179, 6.536], [1.648, 10.481, 10.069], [1.333, 9.26, 6.493], [5.412, 1.902, 7.71], [9.114, 4.914, 9.874], [9.041, 8.372, 6.06], [4.836, 5.415, 14.395], [1.845, 1.586, 6.391], [2.922, 6.633, 12.818], [5.596, 4.886, 7.435], [5.201, 3.909, 13.872], [5.893, 10.017, 9.498], [3.397, 1.702, 5.982], [6.761, 0.166, 13.247], [3.217, 5.222, 8.175], [0.969, 8.95, 8.05], [6.674, 5.241, 5.175], [6.595, 7.716, 22.399], [1.471, 4.226, 17.063], [0.051, 5.977, 22.772], [1.469, 5.93, 18.903], [8.478, 9.499, 17.101], [1.552, 2.266, 18.651], [2.493, 9.473, 22.82], [5.298, 9.465, 22.769], [2.811, 4.218, 20.996], [0.092, 4.229, 20.809], [1.56, 9.48, 18.843], [4.209, 2.394, 19.133], [2.494, 5.967, 22.814], [8.067, 0.719, 21.008], [6.593, 0.716, 22.396], [7.739, 9.47, 22.825], [0.197, 4.267, 18.687], [0.098, 0.72, 20.812], [2.365, 5.639, 15.195], [0.043, 2.48, 22.763], [2.817, 0.718, 21.004], [0.565, 7.95, 12.183], [5.348, 7.71, 20.811], [8.07, 7.723, 21.015], [2.431, 1.251, 13.795], [10.17, 5.651, 14.871], [1.74, 8.477, 14.276], [5.341, 4.215, 20.803], [2.487, 2.472, 22.814], [6.67, 2.849, 18.044], [5.535, 0.824, 18.636], [7.44, 0.409, 18.178], [3.039, 2.558, 17.31], [0.1, 7.734, 20.82], [9.056, 4.272, 17.373], [8.064, 4.224, 21.003], [3.932, 5.967, 21.286], [7.734, 2.469, 22.814], [9.182, 5.973, 21.299], [1.344, 4.222, 22.392], [0.378, 7.515, 15.356], [5.347, 0.712, 20.808], [9.354, 8.994, 15.198], [5.296, 5.961, 22.764], [2.887, 5.937, 17.296], [9.469, 2.387, 19.083], [0.507, 7.753, 18.745], [8.169, 6.132, 17.492], [5.292, 2.468, 22.761], [8.932, 6.607, 11.771], [1.585, 7.529, 16.936], [1.349, 7.723, 22.402], [1.344, 0.722, 22.397], [4.511, 7.105, 16.705], [3.933, 9.468, 21.291], [7.739, 5.966, 22.823], [9.177, 2.473, 21.289], [9.617, 7.614, 17.192], [0.049, 9.481, 22.783], [3.928, 2.469, 21.285], [4.082, 4.212, 17.163], [4.164, 2.684, 14.273], [9.458, 9.428, 19.027], [5.598, 1.145, 14.838], [6.637, 5.906, 18.647], [6.589, 4.217, 22.391], [0.462, 0.576, 18.805], [9.186, 9.473, 21.303], [2.818, 7.721, 21.007], [8.395, 2.236, 17.309], [6.549, 3.198, 14.502], [9.466, 5.991, 19.188], [5.349, 7.61, 18.545], [8.676, 4.193, 12.602], [4.692, 1.253, 16.783], [4.079, 6.038, 19.109], [9.613, 2.777, 15.387], [5.93, 7.066, 15.209], [0.356, 0.692, 14.154], [7.423, 5.781, 15.604], [3.351, 5.944, 14.069], [8.466, 4.316, 14.537], [10.04, 0.713, 16.954], [0.205, 1.511, 15.555], [5.41, 4.289, 18.738], [7.641, 0.658, 15.692], [4.725, 9.531, 18.978], [1.052, 4.135, 15.019], [8.918, 0.05, 14.082], [7.019, 8.098, 17.113], [8.576, 9.12, 12.424]]}, "structure_after_r2SCAN": {"cell_angstrom": [10.5, 10.5, 28.0], "elements": "O Si O O O O O O Si Si O O O Si O O O Si O O Si O O O Si Si O Si Si Si Si O O O O O O Si Si O Si O Si O O O O O Si Si O O O Si O O O Si O O Si O Si O O Si Si O O O O O Hf O O O Hf O O O O O O O O O Hf O Hf O O O O O O O Hf O O O O O Hf O Hf O O O Hf O Hf Hf Hf O O O Hf O Hf Hf O O O Hf Hf O Hf O Hf O O Hf O O O Hf O Hf Hf Hf O Hf O O Sc O O O O Sc O O Be Sc O Be Sc O O Sc Sc O O", "tags": "1100001100011111010100011011000110001000100101011100010010010101011010002121112222112222121221221112211112122222121211112112212221221111121221111111111111111111111", "positions_angstrom": [[0.559, 4.808, 11.498], [0.814, 1.161, 9.275], [7.84, 9.416, 5.642], [8.157, 5.403, 7.432], [1.144, 0.239, 5.889], [3.814, 4.537, 5.63], [6.497, 9.097, 10.694], [6.729, 0.912, 9.686], [5.002, 1.686, 6.165], [2.759, 5.348, 6.592], [5.724, 2.92, 5.419], [1.978, 1.909, 15.441], [4.321, 10.179, 9.675], [3.099, 10.383, 10.722], [4.247, 0.095, 14.063], [3.217, 1.18, 11.661], [7.448, 3.324, 8.94], [9.46, 5.045, 11.392], [1.737, 1.59, 8.011], [2.977, 9.088, 11.676], [8.158, 5.497, 5.804], [0.932, 2.723, 5.691], [3.029, 6.828, 6.011], [5.296, 3.985, 12.166], [6.973, 9.213, 12.267], [9.995, 9.21, 8.695], [9.879, 8.447, 10.079], [1.504, 3.494, 11.369], [6.322, 9.556, 6.208], [4.019, 7.942, 6.626], [8.679, 4.283, 8.482], [5.054, 5.498, 10.03], [6.435, 8.126, 13.313], [1.177, 5.092, 6.491], [6.14, 9.698, 7.826], [0.122, 8.522, 5.646], [1.69, 3.02, 12.936], [4.744, 5.787, 8.488], [5.435, 4.437, 5.873], [9.903, 0.354, 8.744], [4.527, 4.125, 10.773], [5.652, 0.36, 5.548], [0.051, 3.935, 6.269], [2.927, 4.034, 10.845], [9.838, 3.474, 7.664], [5.027, 2.887, 9.915], [8.956, 8.503, 7.682], [0.744, 2.417, 10.348], [9.718, 7.982, 11.587], [6.216, 2.301, 9.037], [4.578, 7.365, 8.063], [5.369, 8.294, 5.794], [9.338, 4.465, 5.315], [2.3, 8.0, 12.631], [8.583, 6.984, 5.404], [2.973, 9.179, 6.536], [1.642, 10.495, 10.028], [1.333, 9.26, 6.493], [5.412, 1.902, 7.71], [9.177, 4.972, 9.811], [9.041, 8.372, 6.06], [5.008, 5.391, 14.202], [1.845, 1.586, 6.391], [3.144, 6.652, 12.546], [5.596, 4.886, 7.435], [5.321, 3.853, 13.762], [5.924, 10.024, 9.435], [3.397, 1.702, 5.982], [6.944, 0.198, 12.974], [3.217, 5.222, 8.175], [0.969, 8.95, 8.05], [6.674, 5.241, 5.175], [6.932, 7.604, 22.024], [1.748, 4.111, 16.74], [0.388, 5.865, 22.397], [1.759, 5.822, 18.572], [8.737, 9.385, 16.77], [1.875, 2.127, 18.3], [2.83, 9.361, 22.444], [5.635, 9.353, 22.393], [3.149, 4.106, 20.62], [0.429, 4.117, 20.434], [1.853, 9.366, 18.446], [4.513, 2.306, 18.768], [2.831, 5.856, 22.438], [8.405, 0.607, 20.633], [6.931, 0.604, 22.02], [8.077, 9.358, 22.45], [0.472, 4.166, 18.325], [0.436, 0.608, 20.437], [2.524, 5.574, 14.85], [0.381, 2.369, 22.388], [3.155, 0.606, 20.629], [0.65, 7.856, 12.312], [5.686, 7.598, 20.435], [8.407, 7.611, 20.639], [2.627, 1.145, 13.57], [10.332, 5.532, 14.599], [2.088, 8.465, 14.166], [5.678, 4.103, 20.427], [2.825, 2.36, 22.439], [6.932, 2.726, 17.658], [5.819, 0.706, 18.298], [7.723, 0.288, 17.878], [3.338, 2.445, 16.944], [0.437, 7.622, 20.444], [9.314, 4.163, 16.999], [8.401, 4.112, 20.627], [4.269, 5.855, 20.91], [8.072, 2.358, 22.439], [9.519, 5.861, 20.923], [1.681, 4.11, 22.017], [0.588, 7.419, 15.001], [5.684, 0.6, 20.432], [9.592, 8.927, 14.866], [5.634, 5.849, 22.389], [3.141, 5.836, 16.965], [9.779, 2.284, 18.717], [0.785, 7.651, 18.37], [8.442, 6.028, 17.143], [5.63, 2.356, 22.386], [9.012, 6.565, 11.78], [1.801, 7.381, 16.586], [1.687, 7.611, 22.027], [1.682, 0.61, 22.022], [4.716, 7.066, 16.409], [4.27, 9.357, 20.916], [8.077, 5.854, 22.448], [9.515, 2.361, 20.914], [9.862, 7.518, 16.825], [0.387, 9.369, 22.408], [4.265, 2.357, 20.909], [4.355, 4.12, 16.795], [4.282, 2.647, 14.199], [9.759, 9.309, 18.673], [5.824, 1.089, 14.573], [6.92, 5.804, 18.294], [6.927, 4.105, 22.015], [0.772, 0.465, 18.43], [9.523, 9.361, 20.928], [3.156, 7.609, 20.632], [8.661, 2.101, 16.974], [6.692, 3.131, 14.319], [9.761, 5.885, 18.812], [5.624, 7.511, 18.209], [8.698, 4.08, 12.407], [4.932, 1.094, 16.481], [4.373, 5.918, 18.749], [9.796, 2.592, 15.063], [6.146, 7.024, 14.973], [0.582, 0.574, 13.84], [7.611, 5.688, 15.31], [3.55, 5.918, 13.784], [8.629, 4.198, 14.341], [10.285, 0.569, 16.606], [0.444, 1.375, 15.252], [5.691, 4.182, 18.361], [7.844, 0.553, 15.405], [4.992, 9.426, 18.656], [1.229, 4.052, 14.741], [9.128, 0.044, 13.817], [7.254, 8.0, 16.774], [8.699, 9.109, 12.247]]}, "run_times": ["melt and quench of 2 cells with the learned potential PET-MAD, 64 runs (163 atoms): 2,626 to 5,977 s each on 4 vCPUs (AMD EPYC, Intel Xeon).", "r²SCAN relaxation, 128 runs (163 atoms): 97 to 1,027 s each on 16 vCPUs (AMD EPYC, Intel Xeon).", "HSE06 single point, 4 runs (163 atoms): 608 to 987 s each on 16 vCPUs (AMD EPYC, Intel Xeon)."]}